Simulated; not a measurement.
{"formula": "RuSi2", "space_group": "Cmce", "property": "Bader charges", "method": {"name": "r²SCAN, with Bader's analysis of the density", "program": "our DFT code", "known_error": "In our tests on over 100 crystals, our DFT code's and VASP's mean charges of an element differed by 0.01 e in the median, and by about 0.3 e at most, in perchlorates, where our DFT code's match a calculation with all the electrons."}, "notes": ["Sites are numbered by element in the order of the structure's list, and are given only where an element's atoms differ by 0.05 e or more.", "A Bader charge is not an oxidation state: in a salt it's usually smaller, and in an alloy it also counts how the atoms share the space.", "Our own script averages the atoms' charges, and gives any maximum of the density on a bond between two like atoms of a non-metal or metalloid to those atoms.", "The remaining notes are on the crystal's structure and ground state.", "In an intermetallic compound, boride, carbide or silicide of a transition metal, the gap in r²SCAN can be too wide as well as too narrow."], "values": {"mean_charges_e": {"Ru": -1.0, "Si": 0.5}, "charges_of_unlike_sites_e": {"Ru1": -1.04, "Ru2": -0.97}, "mean_basin_volumes_Å3": {"Ru": 17.4, "Si": 12.2}}, "structure": {"cell": {"a": 10.137, "b": 8.071, "c": 8.172}, "sites": [["Ru", "8d", 0.2148, 0, 0], ["Ru", "8f", 0, 0.1887, 0.1829], ["Si", "16g", 0.1269, 0.0508, 0.7248], ["Si", "16g", 0.1277, 0.2227, 0.4441]], "relaxed_in": "r²SCAN", "starting_structure": "a calculated one from the Materials Project"}, "ground_state": {"method": "r²SCAN", "program": "our DFT code", "energy_above_hull_meV_per_atom": 0, "magnetic_order": "none"}, "run_times": {"this_property": ["Our DFT code, r²SCAN single point with Bader charges (24 atoms, 128 k-points): 38 s on 16 vCPUs (AMD EPYC)."]}}